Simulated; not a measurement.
{"formula": "GaP", "space_group": "P6_3mc", "property": "point defect", "of": {"defect": "N on P's site"}, "method": {"name": "HSE06 supercell at one k-point, with the atoms held where r²SCAN left them after a search in PBEsol, and corrected for its size", "program": "VASP 6.6.1, with our DFT code for the band gap and the permittivities, and pydefect 0.10.1 for the correction", "known_error": "This sort of defect wasn't checked systematically, but donors' levels deeper than 0.1 eV were 0.3 eV from measured ones on average, and anion vacancies' 0.5 eV."}, "notes": ["Charges from +2 to −2 were calculated, in a supercell of 48 atoms whose images lie 10.0 Å apart. There, at one mean-value k-point, away from Γ, VASP relaxed 15 defect structures with PBEsol, and then, with r²SCAN, the best at each charge that the defect held. A relaxation stops, often at its first step in the second functional, once it is predicted to gain under 4 meV more in the first or 8 meV in the second, and that gain is counted. One that runs out of steps may have up to 50 meV left. The size correction (after Kumagai and Oba) uses a static permittivity of 10.9 to 11.6 by axis.", "An electron that might trap itself beside it wasn't sought. Only the nearest neighbours are listed, so longer bonds may be left out.", "The remaining notes are on the crystal's structure and ground state.", "The gap in r²SCAN is typically 20 to 30% too narrow, by our tests."], "structure": {"cell": {"a": 3.844, "c": 6.334}, "sites": [["Ga", "2b", "1/3", "2/3", 0], ["P", "2b", "1/3", "2/3", 0.3739]], "relaxed_in": "r²SCAN", "starting_structure": "a calculated one from the Open Quantum Materials Database"}, "values": {"host_band_gap_eV": 2.17, "stable_charges": [0], "transition_levels": []}, "ground_state": {"method": "r²SCAN", "program": "our DFT code", "energy_above_hull_meV_per_atom": 10, "magnetic_order": "none"}, "notes_on_the_results": {"notes": ["VASP then ran HSE06 on three of the defect's structures and on the perfect cell, with the atoms held. Those are the states that were stable in r²SCAN or might become so, and the hybrid hasn't tested any other charge. The valence-band top is the perfect cell's highest level, moved by r²SCAN's step from its k-point to the true top, and the gap of 2.2 eV is HSE06's by our DFT code.", "The defect is neutral at every Fermi level, with no level found in the gap. No positive state was found to be stable in the gap. No negative state was found to be stable in the gap (though the crossing (0/−1) lies only 0.01 eV inside the conduction band).", "Counting from the valence-band top, the study from r²SCAN's energies, in the same gap, has no level in the gap.", "At a charge of 0, it has 4 Ga at 2.06 Å, where P had 4 Ga at 2.36 Å.", "The remaining notes are on the crystal's structure and ground state.", "The crystal lies 10 meV per atom above another structure of this formula, a measured one (COD 9008846) in space group F-43m."]}, "run_times": {"this_property": ["Our DFT code, r²SCAN single point (4 atoms, 144 k-points): 5 s on 4 vCPUs (Intel Xeon Platinum 8375C).", "Our DFT code, HSE06 single point with band energies (4 atoms, 144 k-points, bands at 2 k-points): 13 s on 16 vCPUs (AMD EPYC).", "Our DFT code, r²SCAN single point with band energies (4 atoms, 320 k-points, bands at 4 k-points): 5 s on 4 vCPUs (AMD EPYC).", "Our DFT code, r²SCAN DFPT Γ-point phonons, permittivity and Born charges with their ground state (4 atoms, 245 k-points, 600-point k-mesh for the density and further k-points of its own for the field's response): 34 s on 4 vCPUs (AMD EPYC).", "pydefect, finite-size charge corrections, 19 runs: 2 to 3 s each on 4 vCPUs (AMD EPYC), summing to 43 s.", "Its runs, timed or not, include those on the perfect crystal, and the semilocal search for the defect's structures."]}}